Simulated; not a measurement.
{"formula": "La4Ag2N", "space_group": "I4/mmm", "property": "Bader charges", "method": {"name": "r²SCAN, with Bader's analysis of the density", "program": "our DFT code", "known_error": "In our tests on over 100 crystals, our DFT code's and VASP's mean charges of an element differed by 0.01 e in the median, and by about 0.3 e at most, in perchlorates, where our DFT code's match a calculation with all the electrons."}, "notes": ["A Bader charge is not an oxidation state: in a salt it's usually smaller, and in an alloy it also counts how the atoms share the space.", "Our own script averages the atoms' charges, and gives any maximum of the density on a bond between two like atoms of a non-metal or metalloid to those atoms.", "Electrons between the atoms, as in an electride, count as an atom's unless the density has a maximum there."], "caution": "The crystal's structure or ground state is in some doubt; see the notes after the results.", "values": {"mean_charges_e": {"La": 1.3, "Ag": -1.69, "N": -1.83}, "mean_basin_volumes_Å3": {"La": 26.3, "Ag": 38.5, "N": 15.0}}, "structure": {"cell": {"a": 5.133, "c": 14.971}, "sites": [["La", "4c", 0, 0.5, 0], ["La", "4e", 0, 0, 0.1728], ["Ag", "4e", 0, 0, 0.372], ["N", "2a", 0, 0, 0]], "relaxed_in": "r²SCAN", "starting_structure": "a calculated one from the Alexandria database"}, "ground_state": {"method": "r²SCAN", "program": "our DFT code", "energy_above_hull_meV_per_atom": 60, "magnetic_order": "ferromagnetic", "kind_of_order_is_decided_in_this_method": false}, "notes_on_the_results": {"notes": ["The remaining notes are on the crystal's structure and ground state.", "Another structure of this formula, one from Alexandria in space group C2/m, lies 46 meV per atom below the crystal.", "DFT often gives a metal weak moments that the real one lacks, so this one's may not be real."]}, "run_times": {"this_property": ["Our DFT code, r²SCAN single point with Bader charges (7 atoms, 512 k-points, spin-polarised): 2.4 min on 4 vCPUs (Intel Xeon)."]}}